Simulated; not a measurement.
{"formula": "GeSi3", "space_group": "P-4m2", "property": "a dopant's or impurity's charge states, levels and formation energy", "of": {"defect": "interstitial Mn"}, "series": ["Guests between the atoms in GeSi3 (P-4m2)", "Mn between the atoms in different crystals"], "results": {"r²SCAN": {"method": {"name": "r²SCAN supercell at one k-point, searched from several starting structures in PBEsol, corrected for its size, and set against HSE06's band edges, with the energies of the states that are stable or nearly so from a larger supercell of 96 atoms at four k-points", "program": "VASP 6.6.1 for the supercells and the alignment of the band edges, and our DFT code for the host's permittivities, gap in HSE06 and competing phases, with our own scripts for the search, the relaxations and the size correction", "known_error": "As it's run here, against 10 measured levels of interstitials (all in Si or Ge), this method was 0.08 eV off on average, or 7% of the gap (18% at worst), where guessing mid-gap is 27% off. Any that it didn't find in the gap (2) count as at its edge. That passed our mark. For impurities of all sorts it missed our pass mark in Ge, since it lacked over a fifth of the levels and it often mistook the change from one guest to another: 29 levels were 24% of the gap off on average, and mostly too high. The tests of the method as it's run here weren't blind: the calculation, and our rules for which values count, were refined after results on those cases had been seen, though nothing was fitted to them. Formation energies were checked only for 8 interstitial 3d metals in Si, and were 0.43 eV (16%) from measured ones on average, and mostly too low.", "formation_energies": "They are VASP's, all lowered by 0.02 eV, which is our DFT code's difference from it on single points at a charge of +1, each with its own elements. That is because VASP's PAW files here are lighter."}, "values": {"host_band_gap_in_HSE06_eV": 0.92, "stable_charges": [2, 1, 0], "transition_levels": [{"charges": "+2/+1", "above_valence_band_eV": 0.26, "below_conduction_band_eV": 0.67}, {"charges": "+1/0", "above_valence_band_eV": 0.74, "below_conduction_band_eV": 0.19}], "formation_energy_with_fermi_level_at_valence_band_top_eV": {"+2": 1.6, "+1": 1.86, "0": 2.6, "-1": 3.71}, "formation_energy_with_fermi_level_in_mid_gap_eV": 2.32, "growth_for_these_energies": {"favours_the_defect": "most", "chemical_potentials_from_elements_at_0_K_eV": {"Mn": -0.83}, "in_equilibrium_with": ["the phases into which the crystal would decompose, in its place", "elemental Si", "solid Mn₄Si₇ from our own calculations"]}, "unpaired_electrons": {"+2": 5, "+1": 4, "0": 3}, "capture_of_a_carrier": {"check_of_the_relaxation_energy": {"method": "r²SCAN in VASP, on its own structures, corrected for each cell's size", "in_the_first_supercell_at_one_k_point_eV": 0.04, "in_96_atoms_with_four_k_points_eV": 0.05}, "charge_before": 2, "captures": "electron", "zero_phonon_line_eV": 0.67, "relaxation_energy_eV": 0.04, "mean_phonon_energy_meV": null, "huang_rhys_factor": null, "classical_barrier_to_nonradiative_capture_eV": null, "emission_peak_if_radiative_eV": 0.62, "emission_width_at_300_K_eV": 0.11}}, "bader_charges": {"method": "Bader's partition of r²SCAN's density in our DFT code, on VASP's structures and spins, in units of e. They are usually much smaller than formal charges.", "doubt": "For this defect, or for many in silicon, our DFT code warned of the partition, or left some electrons in basins without a nucleus. So all these charges may be far off.", "by_the_cell's_charge": {"+2": {"guest": 0.84, "nearest_neighbours": [{"element": "Ge", "count": 4, "mean_charge": -0.39, "in_the_perfect_crystal": -0.38}, {"element": "Si", "count": 6, "mean_charge": -0.13, "in_the_perfect_crystal": 0.13}]}, "+1": {"guest": 0.66, "nearest_neighbours": [{"element": "Ge", "count": 4, "mean_charge": -0.41, "in_the_perfect_crystal": -0.38}, {"element": "Si", "count": 6, "mean_charge": -0.08, "in_the_perfect_crystal": 0.13}]}, "0": {"guest": 0.51, "nearest_neighbours": [{"element": "Ge", "count": 4, "mean_charge": -0.43, "in_the_perfect_crystal": -0.38}, {"element": "Si", "count": 6, "mean_charge": -0.05, "in_the_perfect_crystal": 0.13}]}}}, "second_code": {"method": "Our DFT code repeated the stable states in r²SCAN as single points on VASP's structures and spins, with its own PAW files and its own energies of the elements. It then searched each for a lower electronic state, with the spin free and the atoms held. The structures, the band edges, any change in a larger supercell and any hydrogen-like estimate are taken from the first calculation, so those aren't checked.", "levels_above_valence_band": {"(+2/+1)": {"VASP_eV": 0.26, "dft_eV": 0.25, "difference_as_percent_of_the_gap": -0.9}, "(+1/0)": {"VASP_eV": 0.74, "dft_eV": 0.73, "difference_as_percent_of_the_gap": -0.8}}, "formation_energy_from_the_elements_in_mid_gap": {"VASP_eV": 1.51, "dft_eV": 1.49}, "search_by_charge": {"+2": "It found no state more than 0.05 eV lower.", "+1": "It found no state more than 0.05 eV lower.", "0": "It found no state more than 0.05 eV lower."}}}, "HSE06": {"method": {"name": "HSE06 supercell at one k-point, with the atoms relaxed from where r²SCAN left them after a search in PBEsol, and corrected for its size, with r²SCAN's changes of energy in a larger supercell of 96 atoms at four k-points", "program": "Our DFT code, after the semilocal runs in VASP 6.6.1, with our own scripts for the search, the relaxations and the size correction", "known_error": "As it's run here, against 9 measured levels of interstitials (all in Si or Ge), this method was 0.13 eV off on average, or 12% of the gap (28% at worst), where guessing mid-gap is 26% off. Any that it didn't find in the gap (2) count as at its edge. That missed our pass mark, since it lacked over a fifth of the levels. It gave no value for 1 more. For impurities of all sorts it missed our pass mark in Ge, since it lacked over a fifth of the levels and it often mistook the change from one guest to another: 30 levels were 24% of the gap off on average, and mostly too high. The tests of the method as it's run here weren't blind: the calculation, and our rules for which values count, were refined after results on those cases had been seen, though nothing was fitted to them."}, "values": {"host_band_gap_eV": 0.91, "stable_charges": [2, 1, 0], "further_charges_may_be_stable": true, "transition_levels": [{"charges": "+2/+1", "above_valence_band_eV": 0.37, "below_conduction_band_eV": 0.54}, {"charges": "+1/0", "above_valence_band_eV": null, "below_conduction_band_eV": null}], "capture_of_a_carrier": {"check_of_the_relaxation_energy": {"method": "r²SCAN in VASP, on its own structures, corrected for each cell's size", "in_the_first_supercell_at_one_k_point_eV": 0.04, "in_96_atoms_with_four_k_points_eV": 0.05}, "charge_before": 2, "captures": "electron", "zero_phonon_line_eV": 0.54, "relaxation_energy_eV": 0.05, "mean_phonon_energy_meV": null, "huang_rhys_factor": null, "classical_barrier_to_nonradiative_capture_eV": null, "emission_peak_if_radiative_eV": 0.5, "emission_width_at_300_K_eV": 0.11}}}, "DD-RSH-CAM": {"method": {"name": "DD-RSH-CAM supercell at one k-point, with the atoms relaxed from where r²SCAN left them after a search in PBEsol, and corrected for its size, with r²SCAN's changes of energy in a larger supercell of 96 atoms at four k-points", "program": "Our DFT code, after the semilocal runs in VASP 6.6.1, with our own scripts for the search, the relaxations and the size correction", "known_error": "As it's run here, against 9 measured levels of interstitials (all in Si or Ge), this method was 0.23 eV off on average, or 20% of the gap (54% at worst), and mostly too high, where guessing mid-gap is 26% off. Any that it didn't find in the gap (2) count as at its edge. That missed our pass mark, since it lacked over a fifth of the levels. It gave no value for 1 more. For impurities of all sorts it missed our pass mark in Ge, since it lacked over a fifth of the levels and it often mistook the change from one guest to another: 30 levels were 23% of the gap off on average, and mostly too high. The tests of the method as it's run here weren't blind: the calculation, and our rules for which values count, were refined after results on those cases had been seen, though nothing was fitted to them."}, "values": {"host_band_gap_eV": 0.86, "stable_charges": [2, 1, 0], "further_charges_may_be_stable": true, "transition_levels": [{"charges": "+2/+1", "above_valence_band_eV": 0.65, "below_conduction_band_eV": 0.21, "doubt": "One of its states may have a widely spread carrier, so it is less sure"}, {"charges": "+1/0", "above_valence_band_eV": null, "below_conduction_band_eV": null}]}}}, "formation_energy_from_the_elements_in_mid_gap": {"about": "The guest comes from its element at 0 K, and any atom that it replaces returns to its own, so no compound limits their chemical potentials. The Fermi level is in the middle of HSE06's gap, and each method has its own lowest charge there. The elements have r²SCAN's structures and magnetic orders in each method, but for weak moments and moves worth under 0.05 eV, and any change that r²SCAN found in a larger supercell is added in each. Unless it's noted otherwise, the r²SCAN and rev-vdW-DF2 values are VASP's, shifted by our DFT code's difference from it on single points in r²SCAN. The HSE06 value comes from the same code and supercells as its levels, with no dispersion forces. The rev-vdW-DF2 value comes from single points in VASP on r²SCAN's structures and spins, at each charge within 0.5 eV of the lowest in r²SCAN. HSE06's and rev-vdW-DF2's formation energies haven't been checked against measurements.", "r²SCAN": {"program": "VASP, shifted towards our DFT code", "charge": 1, "energy_eV": 1.49}, "HSE06": {"no_value": "It isn't settled in this method."}, "rev-vdW-DF2": {"program": "VASP, shifted towards our DFT code", "charge": 1, "energy_eV": 1.74}, "agreement": {"on_the_sign": "they agree", "spread_eV": 0.25, "spread_as_percent_of_the_mean_size": 15}}, "explaining_quantities": {"about": "These are for the first supercell, and the charges that came out stable, except those whose energy is only an estimate. Each functional relaxes from the last one's structure, and stops once it's predicted to gain under 8 meV more (16 in r²SCAN, after its first step), so distances may be a few hundredths of an Å off its own minimum, or still the last one's. One k-point can split bonds that should be equal, by as much as 6% for a soft centre in a narrow gap, and so a splitting of that size doesn't show a real distortion. A guest's move off its site may be false too. Orbitals are Kohn–Sham ones at the supercell's one k-point, which misses the band edges, and count from that functional's own valence-band top with no correction for the cell's charge, so they aren't transition levels. The nearest atoms needn't all be bonded.", "host_band_edges_on_r²SCAN's_structure_with_the_mean_potentials_aligned": {"r²SCAN": {"valence_band_top_eV": 0.0, "conduction_band_bottom_eV": 0.57}, "HSE06": {"valence_band_top_eV": -0.23, "conduction_band_bottom_eV": 0.69}}, "host_static_permittivity_in_r²SCAN_principal_values": [12.4, 12.4, 12.4], "r²SCAN": {"moments_and_shares": "within VASP's atomic spheres", "by_charge": {"+2": {"nearest_atoms_Å": {"Si": [2.47, 2.47, 2.5, 2.52, 2.75, 2.82], "Ge": [2.78, 2.79, 2.79, 2.81]}, "largest_move_of_a_host_atom_Å": 0.1, "the_cell's_moment_μB": 5, "moment_on_the_guest_μB": 3.87, "highest_filled_orbital": {"eV": -0.29, "percent_on_the_guest": 4}, "lowest_empty_orbital": {"eV": 0.39, "percent_on_the_guest": 64}}, "+1": {"nearest_atoms_Å": {"Si": [2.45, 2.46, 2.47, 2.48, 2.74, 2.82], "Ge": [2.76, 2.77, 2.79, 2.81]}, "largest_move_of_a_host_atom_Å": 0.09, "the_cell's_moment_μB": 4, "moment_on_the_guest_μB": 3.45, "highest_filled_orbital": {"eV": 0.26, "percent_on_the_guest": 64}, "lowest_empty_orbital": {"eV": 0.72, "percent_on_the_guest": 56}}, "0": {"nearest_atoms_Å": {"Si": [2.41, 2.43, 2.44, 2.5, 2.7, 2.8], "Ge": [2.73, 2.77, 2.81, 2.83]}, "largest_move_of_a_host_atom_Å": 0.12, "the_cell's_moment_μB": 3, "moment_on_the_guest_μB": 3.06, "highest_filled_orbital": {"eV": 0.54, "percent_on_the_guest": 62}, "lowest_empty_orbital": {"eV": 0.92, "percent_on_the_guest": 41}}}}, "HSE06": {"moments_and_shares": "Hirshfeld's and Voronoi's, in our DFT code", "by_charge": {"+2": {"nearest_atoms_Å": {"Si": [2.49, 2.49, 2.51, 2.53, 2.76, 2.82], "Ge": [2.79, 2.79, 2.79, 2.8]}, "largest_move_of_a_host_atom_Å": 0.11, "the_cell's_moment_μB": 5, "moment_on_the_guest_μB": 4.07, "highest_filled_orbital": {"eV": -0.34, "percent_on_the_guest": 1}, "lowest_empty_orbital": {"eV": 0.99, "percent_on_the_guest": 27}}, "+1": {"nearest_atoms_Å": {"Si": [2.47, 2.47, 2.48, 2.49, 2.76, 2.81], "Ge": [2.76, 2.77, 2.79, 2.81]}, "largest_move_of_a_host_atom_Å": 0.1, "the_cell's_moment_μB": 4, "moment_on_the_guest_μB": 3.59, "highest_filled_orbital": {"eV": 0.31, "percent_on_the_guest": 38}, "lowest_empty_orbital": {"eV": 1.24, "percent_on_the_guest": 11}}}}, "DD-RSH-CAM": {"moments_and_shares": "Hirshfeld's and Voronoi's, in our DFT code", "by_charge": {"+2": {"nearest_atoms_Å": {"Si": [2.51, 2.52, 2.53, 2.55, 2.77, 2.82], "Ge": [2.79, 2.79, 2.8, 2.81]}, "largest_move_of_a_host_atom_Å": 0.14, "the_cell's_moment_μB": 5, "moment_on_the_guest_μB": 4.33, "highest_filled_orbital": {"eV": -0.34, "percent_on_the_guest": 1}, "lowest_empty_orbital": {"eV": 1.13, "percent_on_the_guest": 9}}, "+1": {"nearest_atoms_Å": {"Si": [2.5, 2.51, 2.52, 2.52, 2.79, 2.81], "Ge": [2.77, 2.78, 2.81, 2.82]}, "largest_move_of_a_host_atom_Å": 0.13, "the_cell's_moment_μB": 4, "moment_on_the_guest_μB": 4.18, "highest_filled_orbital": {"eV": 0.74, "percent_on_the_guest": 14}, "lowest_empty_orbital": {"eV": 1.17, "percent_on_the_guest": 7}}}}}, "structure": {"host": {"relaxed_in": "r²SCAN", "relaxed_by": "our DFT code", "cell": {"a": 3.886, "c": 5.493}, "sites": [["Ge", "1a", 0, 0, 0], ["Si", "1c", 0.5, 0.5, 0.5], ["Si", "2g", 0, 0.5, 0.2549]], "starting_structure": "an ordered model of a disordered alloy, made by putting other elements into a structure from the Materials Project or the Crystallography Open Database and relaxing it with the learned potential PET-OMat"}, "defect_in_r²SCAN": {"supercell_vectors_Å": [[-3.886, -7.771, -5.493], [3.886, -7.771, 5.493], [-7.771, 3.886, 5.493]], "the_16_nearest_atoms_from_the_guest_by_charge_Å": {"+2": [["Si", 0.02, 2.01, -1.43], ["Si", 0.02, -2.02, -1.42], ["Si", -1.99, 0.0, 1.5], ["Si", 2.02, -0.01, 1.5], ["Si", 0.02, -0.01, -2.75], ["Ge", -1.96, 1.97, 0.04], ["Ge", -1.96, -1.98, 0.05], ["Ge", 2.0, 1.95, 0.03], ["Ge", 1.99, -1.98, 0.04], ["Si", 0.02, -0.01, 2.82], ["Si", -1.94, -0.01, -4.06], ["Si", 1.98, -0.01, -4.07], ["Si", -3.89, 1.93, -1.38], ["Si", -3.89, -1.94, -1.38], ["Si", 0.02, 1.95, 4.13], ["Si", 1.94, 3.89, 1.44]], "+1": [["Si", 1.96, 0.02, 1.47], ["Si", -1.98, -0.02, 1.47], ["Si", -0.03, -2.0, -1.44], ["Si", 0.01, 2.01, -1.45], ["Si", 0.0, 0.0, -2.74], ["Ge", 1.95, -1.96, 0.01], ["Ge", -1.96, 1.96, 0.01], ["Ge", 1.97, 1.97, -0.01], ["Ge", -1.98, -1.99, 0.02], ["Si", 0.0, -0.01, 2.82], ["Si", 1.94, 0.0, -4.08], ["Si", -1.96, -0.01, -4.07], ["Si", 3.89, -1.93, -1.4], ["Si", -0.01, 1.96, 4.12], ["Si", 1.91, -3.89, 1.42], ["Si", 1.93, 3.89, 1.42]], "0": [["Si", 1.94, -0.01, 1.42], ["Si", -0.01, -2.0, -1.39], ["Si", -1.97, -0.06, 1.44], ["Si", 0.03, 2.03, -1.46], ["Si", -0.01, 0.02, -2.7], ["Ge", -1.92, 1.93, 0.01], ["Ge", 1.96, 1.96, -0.01], ["Si", -0.01, 0.0, 2.8], ["Ge", 1.97, -2.0, 0.02], ["Ge", -1.99, -2.01, 0.03], ["Si", 1.93, 0.0, -4.06], ["Si", -1.95, -0.01, -4.07], ["Si", 0.01, 1.94, 4.1], ["Si", -0.01, -1.96, 4.1], ["Si", -3.88, 1.93, -1.39], ["Si", -1.94, 3.87, 1.41]]}}}, "notes": {"on all the methods": ["Charges from +3 to −3 were calculated, in a supercell of 48 atoms whose images lie 10.3 Å apart. There, at one mean-value k-point, away from Γ, VASP relaxed 92 defect structures with PBEsol, and then, with r²SCAN, the best at each charge that the defect held. A relaxation stops, often at its first step in the second functional, once it is predicted to gain under 4 meV more in the first or 8 meV in the second (16 after its first step), and that gain is counted. One that runs out of steps may have up to 50 meV left. The size correction (after Kumagai and Oba) uses a static permittivity of 12.4. Of the structures in PBEsol, 40 began from random places, at charges of +2, +1, 0 and −1. Where PBEsol left other forms near the best there, the lowest few were relaxed in r²SCAN too. Last, six in PBEsol began from the best structure of a nearby charge. That stage, with its finds carried to nearby charges, lowered the first supercell's own state by 0.07 eV at −1 and 0.06 eV at −2. Since the first supercell's size can decide between close structures, two more of them, at charges of +1 and 0, were relaxed in r²SCAN in a larger one too. No clearly lower state came of that.", "Only its likeliest places and some random ones were calculated, so a lower one may have been missed.", "A guest that takes a host atom's site, and leaves that atom between the others, can count as this defect too, but the search often misses such forms. The values aren't compared with those of the two as separate defects, which may cost less.", "Only the nearest neighbours are listed, so longer bonds may be left out.", "Every value leaves out spin–orbit coupling, which in r²SCAN narrows the host's gap by 0.04 eV (7%).", "The host was relaxed with its symmetry kept. On a coarser k-mesh that both codes took, VASP's gap with the supercell's PAW files differs from our DFT code's in HSE06 by +0.010 eV (+1.1%), and in DD-RSH-CAM by +0.031 eV (+3.5%).", "DD-RSH-CAM's share of exact exchange comes from the electronic permittivity in r²SCAN, and wasn't made self-consistent. Fitted to the screening in the random-phase approximation on r²SCAN's bands, its inverse range is 1.23 Å⁻¹.", "The search can still miss a lower structure. In 91 settled defects of a random sample, twelve further random starting structures at each charge that they held lowered the least energy at some Fermi level by over 0.1 eV in 11, in r²SCAN's first supercell. The median of those falls was 0.4 eV (17% of the gap), and the largest 1.9 eV. Counting unstable charges too, 27 of 424 states fell by over 0.1 eV. This record's values include no such further random structures.", "At a charge of −1 and −2, the stage with random starts replaced the search's earlier state, for a gain of under 0.5 eV. That earlier state didn't go on to any larger supercell or hybrid, where it could be the lower. ", "To scale any error here, 0.1 eV is 11% of this crystal's gap in HSE06. The tests and other runs of ours that the methods' notes cite mostly used earlier builds of the programs."], "on r²SCAN": ["Aligned by the mean electrostatic potential, HSE06's valence-band top lies 0.23 eV below r²SCAN's, and its conduction-band bottom 0.12 eV above r²SCAN's, whose gap is 0.57 eV with the supercell's settings. Unless it is said below, a deep level stays put while those edges move, so its depth changes by that edge's shift.", "With r²SCAN, VASP also relaxed the states that are stable or nearly so in a larger supercell, of 96 atoms whose images lie 13.5 Å apart, and corrected them likewise. That changed their energies by −0.01 eV at +2, +0.07 eV at +1 and +0.06 eV at 0. In that cell they and the perfect crystal were last relaxed with four k-points in place of one, which by itself changed their energies by up to 0.07 eV. One more state was run in that cell, but at a charge of −1, a carrier that was held in the first cell didn't stay localised there by our test, which can be too strict, so its energy is less sure. The results include those changes, while the structures and the relaxation that follows a capture are the first cell's. Any other charge takes the change of the nearest one that was repeated. Counting from the valence-band top, the first cell alone gave (+2/+1) at 0.19 eV; (+1/0) at 0.74 eV.", "No negative state was found to be stable in the gap (though the crossing (0/−1) lies only 0.19 eV inside the conduction band).", "At a charge of +2, with five unpaired electrons and 90% of the atoms' spin on one Mn, it has 6 Si at 2.47 to 2.82 Å and 4 Ge at 2.78 to 2.81 Å. At a charge of +1, with four unpaired electrons and 94% of the atoms' spin on one Mn, it has 6 Si at 2.45 to 2.82 Å and 4 Ge at 2.76 to 2.81 Å. At a charge of 0, with three unpaired electrons and 94% of the atoms' spin on one Mn, it has 6 Si at 2.41 to 2.80 Å and 4 Ge at 2.73 to 2.83 Å.", "These energies put the crystal 8 meV per atom above its competing phases of other formulas, which is within the functional's error, so it is taken as level with them, which narrows the chemical potentials' range or fixes them. From its element at 0 K, whatever else that would form, it costs 0.83 eV less.", "At a charge of +2 the defect can capture an electron from the conduction-band bottom, which frees 0.67 eV. The atoms then move, by 0.8 amu^½ Å in mass-weighted distance, and give 0.04 eV to phonons, so the emission peaks at 0.62 eV. They relax too little within the cell for the phonons' energy to be told from noise, but by a classical estimate the band is 0.11 eV wide at half its height at 300 K. As it came, that energy is 34 meV, for a Huang–Rhys factor of 1.2, which is only for information. The two states' parabolas cross 2.4 eV up, which is the classical barrier to capture without light. Any error in HSE06's gap passes into these energies. This isn't the light of a transition within Mn's own d or f shells, which wasn't calculated. With so little relaxation the barrier can't be told from noise either. In our tests of an earlier version of this method in GaN, emission peaks were 0.15 to 0.9 eV too low, or 4 to 26% of its gap.", "Where Mn has a partly filled d or f shell, its levels are less sure, since r²SCAN misplaces such a shell. That near the valence-band top, and at so high a charge, (+2/+1) may not lie in the gap at all, given the error of the correction for the cell's size.", "With the Fermi level at the valence-band top, the formation energy is 5.47 eV at a charge of −2 and 8.26 eV at −3. By these runs those charges are never stable, and in a larger cell the defect may not keep them.", "No formation energy is given at a charge of +3, where the spin that lay lowest in PBEsol had some of its charge in a band, so that the one that was kept may be an excited state.", "The chemical potentials rest on energies at 0 K in r²SCAN, by our DFT code, of the elements, the host and any competing phases, each relaxed within its symmetry and searched for lower magnetic states in small cells. Those phases were picked from lists of known and predicted crystals by earlier calculations and learned potentials' estimates, so one may have been missed. Unmeasured cells that seem to be only the host with a little of the guest weren't counted."], "on HSE06": ["Our DFT code then relaxed the perfect cell and nine of the defect's structures in HSE06, on the same lattice. The perfect cell's atoms hardly moved. The valence-band top and the gap of 0.91 eV are HSE06's by our DFT code for the crystal's own cell, whose atoms were relaxed likewise, but on a k-mesh and with its symmetry kept. That narrowed the gap by 0.01 eV.", "At each structure's end our DFT code searched for a lower electronic state, with the net spin free. The atoms were held in that search, so it can miss a state that is lower only once they have moved. At a charge of +3 it found a state 2.41 eV lower, with a net moment of 4.0 μB, which isn't counted, since a carrier is in a band or a wide orbital there, which gains too much by exchange with itself in so small a cell. At a charge of −2 the state that counts is that search's, with three unpaired electrons, and lies 0.10 eV below the state with one unpaired electron from which the search began, which is part of its gain on relaxing. At a charge of −3 it found a state 1.32 eV lower, with a net moment of 2.0 μB, which isn't counted, since a carrier is in a band or a wide orbital there, which gains too much by exchange with itself in so small a cell.", "With r²SCAN, VASP also relaxed the states that are stable or nearly so in a larger supercell, of 96 atoms whose images lie 13.5 Å apart, and corrected them likewise. That changed their energies by −0.01 eV at +2, +0.07 eV at +1 and +0.06 eV at 0. In that cell they and the perfect crystal were last relaxed with four k-points in place of one, which by itself changed their energies by up to 0.07 eV. One more state was run in that cell, but at a charge of −1, a carrier that was held in the first cell didn't stay localised there by our test, which can be too strict, so its energy is less sure. HSE06 wasn't run in that cell, and its energies at those charges are given the same changes. Any other charge takes the change of the nearest one that was repeated.", "As the Fermi level rises through the gap, the defect's charge goes from +2 to +1, then 0. (+2/+1) lies 0.37 eV above the valence-band top and 0.54 eV below the conduction-band bottom. (+1/0) isn't settled: at a charge of 0, a further electron may well be held like the one before it, but this method can't show by how much. It isn't known whether the defect can turn negative.", "Counting from the valence-band top, the study from r²SCAN's energies, in HSE06's gap of 0.92 eV on r²SCAN's structure, has (+2/+1) at 0.26 eV; (+1/0) at 0.74 eV.", "At a charge of +2, with five unpaired electrons and 81% of the atoms' spin on one Mn, it has 6 Si at 2.49 to 2.82 Å and 4 Ge at 2.79 Å. At a charge of +1, with four unpaired electrons and 89% of the atoms' spin on one Mn, it has 6 Si at 2.47 to 2.81 Å and 4 Ge at 2.76 to 2.81 Å.", "The defect's own relaxation in HSE06 gained 0.02 eV at +3, 0.01 eV at +2, 0.01 eV at +1, 0.02 eV at 0, 0.03 eV at −1, 0.13 eV at −2 and 0.02 eV at −3.", "At a charge of +2 the defect can capture an electron from the conduction-band bottom, which frees 0.54 eV. The atoms then move, by 0.9 amu^½ Å in mass-weighted distance, and give 0.05 eV to phonons, so the emission peaks at 0.50 eV. They relax too little within the cell for the phonons' energy to be told from noise, but by a classical estimate the band is 0.11 eV wide at half its height at 300 K. As it came, that energy is 35 meV, for a Huang–Rhys factor of 1.3, which is only for information. The two states' parabolas cross 1.4 eV up, which is the classical barrier to capture without light. Any error in HSE06's gap passes into these energies. This isn't the light of a transition within Mn's own d or f shells, which wasn't calculated. With so little relaxation the barrier can't be told from noise either. This hybrid's light, as it's calculated here, wasn't checked against measurement.", "Where Mn has a partly filled d or f shell, its levels are less sure, since its starting structures and spins come from semilocal functionals, and a hybrid too can misplace such a shell.", "These further numbers aren't settled. By HSE06's own states, at +3, +2, +1, 0, −1, −2 and −3, (+1/0) lies 0.01 eV inside the conduction band."], "on DD-RSH-CAM": ["Our DFT code then relaxed the perfect cell and nine of the defect's structures in DD-RSH-CAM, on the same lattice. The perfect cell's atoms hardly moved. The valence-band top and the gap of 0.86 eV are DD-RSH-CAM's by our DFT code for the crystal's own cell, whose atoms were relaxed likewise, but on a k-mesh and with its symmetry kept. That narrowed the gap by 0.03 eV. DD-RSH-CAM's share of exact exchange falls from 100% at short range to 8% at long range, which is the inverse of the crystal's electronic permittivity, and is half way between at 0.4 Å.", "A carrier is widely spread in the hybrid. Such an electron's level is less sure, and for interstitial 3d metals in Si has come out too shallow.", "At each structure's end our DFT code searched for a lower electronic state, with the net spin free. The atoms were held in that search, so it can miss a state that is lower only once they have moved. At a charge of −1 the state that counts is that search's, with four unpaired electrons, and lies 0.06 eV below the state with two unpaired electrons from which the search began, which is part of its gain on relaxing. At a charge of −2 it found a state 0.14 eV lower, with a net moment of 3.0 μB, which isn't counted, since a carrier is in a band or a wide orbital there, which gains too much by exchange with itself in so small a cell.", "With r²SCAN, VASP also relaxed the states that are stable or nearly so in a larger supercell, of 96 atoms whose images lie 13.5 Å apart, and corrected them likewise. That changed their energies by −0.01 eV at +2, +0.07 eV at +1 and +0.06 eV at 0. In that cell they and the perfect crystal were last relaxed with four k-points in place of one, which by itself changed their energies by up to 0.07 eV. One more state was run in that cell, but at a charge of −1, a carrier that was held in the first cell didn't stay localised there by our test, which can be too strict, so its energy is less sure. DD-RSH-CAM wasn't run in that cell, and its energies at those charges are given the same changes. Any other charge takes the change of the nearest one that was repeated.", "As the Fermi level rises through the gap, the defect's charge goes from +2 to +1, then 0. (+2/+1) lies 0.65 eV above the valence-band top and 0.21 eV below the conduction-band bottom. (+1/0) isn't settled: at a charge of 0, a further electron may well be held like the one before it, but this method can't show by how much. It isn't known whether the defect can turn negative.", "Counting from the valence-band top, the study from r²SCAN's energies, in HSE06's gap of 0.9 eV, has (+2/+1) at 0.26 eV; (+1/0) at 0.74 eV. That puts (+2/+1) 0.67 eV and (+1/0) 0.19 eV below HSE06's conduction-band bottom.", "At a charge of +2, with five unpaired electrons and 87% of the atoms' spin on one Mn, it has 6 Si at 2.51 to 2.82 Å and 4 Ge at 2.80 Å. At a charge of +1, with four unpaired electrons and 90% of the atoms' spin on one Mn, it has 6 Si at 2.50 to 2.81 Å and 4 Ge at 2.77 to 2.82 Å.", "In DD-RSH-CAM some of the charge is in a band at a charge of +3 and −3, so those are left out.", "The defect's own relaxation in DD-RSH-CAM gained 0.05 eV at +2, 0.09 eV at +1, 0.16 eV at 0, 0.28 eV at −1 and 0.23 eV at −2. At a charge of +1 a carrier has a wide orbital, which in so small a cell gains up to 0.16 eV too much by exchange with itself, so it may be bound that much less.", "The following capture's numbers are only for information, and aren't settled, since a carrier has a wide orbital, which so small a cell confines. At a charge of +1 the defect can capture a hole from the valence-band top, which frees 0.65 eV. The atoms then move, by 0.8 amu^½ Å in mass-weighted distance, and give 0.05 eV to phonons, so the emission peaks at 0.60 eV. They relax too little within the cell for the phonons' energy to be told from noise, but by a classical estimate the band is 0.11 eV wide at half its height at 300 K. As it came, that energy is 38 meV, for a Huang–Rhys factor of 1.2, which is only for information. The two states' parabolas cross 2.0 eV up, which is the classical barrier to capture without light. Any error in DD-RSH-CAM's gap passes into these energies.", "Where Mn has a partly filled d or f shell, its levels are less sure, since its starting structures and spins come from semilocal functionals, and a hybrid too can misplace such a shell.", "These further numbers aren't settled. By DD-RSH-CAM's own states, at +3, +2, +1, 0, −1, −2 and −3, (+1/0) lies 0.00 eV inside the conduction band. The energy of so spread an electron depends on the cell. At its one k-point, the perfect crystal's lowest empty level lies 0.57 eV above the conduction-band bottom, and the electron gains up to 0.16 eV by exchange with itself."]}, "run_times": ["HSE06 single point, with a search for lower states, in our DFT code, 2 runs (48 to 49 atoms): 186 to 242 s each on 8 vCPUs (AMD EPYC, Intel Xeon).", "HSE06 relaxation, with a search for lower states, in our DFT code, 10 runs (48 to 49 atoms): 58 to 779 s each on 8 vCPUs (AMD EPYC, Intel Xeon).", "HSE06 band edges of the host in our DFT code, 2 runs (4 atoms): 7 to 11 s each on 16 vCPUs (AMD EPYC, Intel Xeon).", "HSE06 relaxation of the host's own cell in our DFT code (4 atoms): 11 s on 8 vCPUs (Intel Xeon).", "DD-RSH-CAM single point, with a search for lower states, in our DFT code, 2 runs (48 to 49 atoms): 125 to 536 s each on 8 vCPUs (AMD EPYC, Intel Xeon).", "DD-RSH-CAM relaxation, with a search for lower states, in our DFT code, 10 runs (48 to 49 atoms): 56 to 1,725 s each on 8 vCPUs (AMD EPYC, Intel Xeon).", "DD-RSH-CAM band edges of the host in our DFT code, 2 runs (4 atoms): 9 to 14 s each on 16 vCPUs (AMD EPYC, Intel Xeon).", "DD-RSH-CAM relaxation of the host's own cell in our DFT code (4 atoms): 11 s on 8 vCPUs (AMD EPYC).", "HSE06 single point of a reference in our DFT code (29 atoms): 716 s on 8 vCPUs (AMD EPYC).", "r²SCAN single point, with a search for lower states, in our DFT code, 4 runs (48 to 49 atoms): 27 to 189 s each on 8 vCPUs (AMD EPYC, Intel Xeon).", "r²SCAN single point of a reference in our DFT code (29 atoms): 75 s on 8 vCPUs (AMD EPYC)."]}